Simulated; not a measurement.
{"formula": "LiCdP", "space_group": "F-43m", "property": "relaxed structure and ground state", "method": {"name": "LDA", "program": "dft", "in_general": "The crystal is relaxed with density functional theory in a plane-wave PAW code, using LDA, the local density approximation, with spin. DFT starts from a learned potential's guess (PET-MAD or PET-OMat) where that lies near the starting structure, and from the starting structure too where the guess goes far. A few collinear magnetic orders are tried wherever a moment survives, and the relaxation keeps the starting symmetry unless such an order lowers it. All this is at 0 K, for perfectly ordered crystals, without zero-point energy, spin–orbit coupling, a Hubbard U or long-range dispersion forces.", "caveats": ["Its PAW files were made for PBE, and in tests two programs' LDA formation energies typically differed by 0.01 eV per atom, and by 0.02 in oxides."]}, "values": {"volume_Å3_per_atom": 17.67, "density_g_per_cm3": 4.71, "formation_energy_eV_per_atom": -0.499, "band_gap_eV": 0.69, "least_direct_gap_eV": 0.69, "magnetic_order": "none"}, "structure": {"cell": {"a": 5.963}, "sites": [["Li", "4a", 0, 0, 0], ["Cd", "4b", 0.5, 0.5, 0.5], ["P", "4c", 0.25, 0.25, 0.25]], "relaxed_in": "LDA", "starting_structure": "a calculated one from the Open Quantum Materials Database", "before_relaxation": {"space_group": "F-43m", "cell": {"a": 6.094}, "sites": [["Li", "4a", 0, 0, 0], ["Cd", "4b", 0.5, 0.5, 0.5], ["P", "4c", 0.25, 0.25, 0.25]]}}, "notes_on_the_results": {"notes": ["Relaxed LiCdP: space group F-43m, 3 atoms in the primitive cell, 17.67 Å³ per atom, 4.71 g/cm³", "Neighbours: Li has 4 P at 2.58 Å and 6 Cd at 2.98 Å [LiP₄ tetrahedron]. Cd has 4 P at 2.58 Å and 6 Li at 2.98 Å [CdP₄ tetrahedron]. P has 4 Cd at 2.58 Å and 4 Li at 2.58 Å [PCd₄Li₄ cube].", "Formation energy: −0.499 eV per atom, from bcc Li (space group Im-3m), hcp Cd (space group P6_3/mmc) and black P (space group Cmce; measured enthalpies usually start from red P or else from white P, which lies higher).", "Magnetism: no moments survive from a start with parallel spins.", "Band gap (LDA): 0.69 eV, direct, at Γ."]}, "run_times": {"this_calculation": ["The learned potential PET-MAD, first guess at the structure, which DFT may not use (3 atoms): 7 s on 4 vCPUs (AMD EPYC).", "LDA single point, 3 runs (3 atoms): from 2 s (6×6×6 k-mesh, spin-polarised) to 4 s (1,024 k-points) on 4 vCPUs (AMD EPYC), summing to 9 s.", "LDA relaxation (3 atoms, 7×7×7 k-mesh, 4 steps): 4 s on 4 vCPUs (AMD EPYC).", "LDA single point with band energies, 3 runs (3 atoms, 432 k-points): from 3 s (bands at 11 k-points) to 4 s (bands at 9 k-points) on 4 vCPUs (AMD EPYC), summing to 11 s.", "Together these used 2.1 vCPU-minutes."]}}